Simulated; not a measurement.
{"formula": "MgTiRh2", "space_group": "Fm-3m", "property": "Bader charges", "method": {"name": "r²SCAN, with Bader's analysis of the density", "program": "our DFT code", "known_error": "In our tests on over 100 crystals, our DFT code's and VASP's mean charges of an element differed by 0.01 e in the median, and by about 0.3 e at most, in perchlorates, where our DFT code's match a calculation with all the electrons."}, "notes": ["A Bader charge is not an oxidation state: in a salt it's usually smaller, and in an alloy it also counts how the atoms share the space.", "Our own script averages the atoms' charges, and gives any maximum of the density on a bond between two like atoms of a non-metal or metalloid to those atoms.", "Electrons between the atoms, as in an electride, count as an atom's unless the density has a maximum there."], "structure": {"cell": {"a": 6.142}, "sites": [["Mg", "4a", 0, 0, 0], ["Ti", "4b", 0.5, 0.5, 0.5], ["Rh", "8c", 0.25, 0.25, 0.25]], "relaxed_in": "r²SCAN", "starting_structure": "a calculated one from the Open Quantum Materials Database"}, "values": {"mean_charges_e": {"Mg": 1.59, "Ti": 1.51, "Rh": -1.55}, "mean_basin_volumes_Å3": {"Mg": 4.9, "Ti": 9.5, "Rh": 21.8}}, "ground_state": {"method": "r²SCAN", "program": "our DFT code", "energy_above_hull_meV_per_atom": 10, "magnetic_order": "none"}, "notes_on_the_results": {"notes": ["The remaining notes are on the crystal's structure and ground state.", "The crystal lies 10 meV per atom above another structure of this formula, one from OQMD in space group P4/mmm."]}, "run_times": {"this_property": ["Our DFT code, r²SCAN single point with Bader charges (4 atoms, 15×15×15 k-mesh): 9 s on 4 vCPUs (AMD EPYC)."]}}